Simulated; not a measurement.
{"series": "Selective deposition: a molecule's loss from a layer of SiMe₂(nBu)(NMe₂) [butyl(dimethylamino)dimethylsilane] on each surface, by H₂O [water]", "what_changes": "the surface", "about": "These values are gathered from the members' own records, and the series may have further members that aren't given here. A pair of members is compared in the methods that have both. The methods disagree on it if two put it in opposite orders, each by more than any stated margin, and it's otherwise too close to tell if one is within that margin. Signs are counted likewise. A percentage is null where the mean size is within the margin. Agreement between methods doesn't show that they're right.", "quantities": [{"quantity": "the energy of the fastest reaction's top, from the reactants, in eV", "methods_and_checks": ["Each member is the first loss from one small, full layer, of a molecule from its better-held half (or of the nearest pairs, for a disulfide). A molecule's going back as it came is left out of the losses by heat. Which sorts were searched depends on what lies near those molecules, such as a proton of the face's, so a difference between members may be their packings' doing. A lower path, or another reaction altogether, may exist. Plane-wave PAW DFT on slabs in the DFT code. Learned potentials proposed the structures, r²SCAN+rVV10 converged them, and any other method is a single point on those. Energies have no zero-point terms. The fastest of the searched reactions is taken for each member, by transition-state theory at 250 °C and 10 Pa, so its sort can change along the series. No rate can exceed the gas's collisions with a site. A star marks what is bound to the surface, and an amorphous face is one small patch, whose sites may not be typical. A product can fall back until its by-product leaves, or until a further step uses it up, which is assumed to take a second. An H atom that splits off an arriving molecule on a metal is assumed not to return. This method's transition states missed our check against measurements: r²SCAN+rVV10 put 18 of 19, mostly of small molecules on silicon and metals, lower against the gas than experiments do, and was off by 0.38 eV on average (76% of their mean size, or 3.7 decades in a rate at 250 °C), and rev-vdW-DF2 by 0.30 eV (59%). A second check judged r²SCAN+rVV10's mean errors by pass marks that we fixed beforehand. Its measurements are mostly of small molecules, and its desorptions mostly of weakly bound ones, near 200 K. The 55 free-energy barriers to desorption from metals were 22% off, mostly too high, which passes, but is no better than guessing one value for all (rev-vdW-DF2 was 30% off, mostly too low, and misses). Without Au and Ag r²SCAN+rVV10's error is 32%, which would miss. The 31 on bare oxides and graphite were 18% off, which passes (rev-vdW-DF2 was 29% off, and misses). The 20 prefactors of desorption were 1.5 decades off, mostly too high, which only just passes, but is no better than guessing one value for all. The 16 free-energy barriers to a first reaction on metals were 26% off, mostly too low, which misses (rev-vdW-DF2 was 26% off, mostly too low, and misses). The 14 free-energy barriers to a layer's decomposition on metals were 51% off, mostly too high, which misses, and is no better than guessing one value for all (rev-vdW-DF2 was 50% off, and misses). The worst was four times too high, in a perfect layer that left its fragments no free site, and 3 more layers gave no value. The 10 chances that a precursor reacts at a collision were 4.2 decades off, too high in 8, which misses, and is no better than guessing one value for all (rev-vdW-DF2 was 4.0 decades off, too high in 8, and misses). About half of those references are our estimates from the dose that saturates a face, whereas the calculation is for its best site. The 12 chances that H₂ or CH₄ reacts at a collision with a metal were 1.6 decades off, too high in 12, which passes (rev-vdW-DF2 was 1.0 decades off, too high in 10, and passes). The 43 full layers' densities were 27% off, which misses. On metals the outcome was right for 42 of 43 molecules that react on heating, and 18 of 27 that leave whole, which misses. Another 5 of its slowest cases hadn't ended. No rate was checked for a precursor of Mo, Ru or Hf, on a native oxide, or for any precursor on a layer. These are calculated steps on ideal slabs, and no forecast of whether or where a film grows, even where the methods agree. A rule that we built on such steps called 22 of 50 published cases of selective deposition rightly (44%), where always saying “no selectivity” gets 25."], "members": [{"member": "amorphous HfO₂ with 6.7 OH per nm²", "note": "C₆H₁₅OSi* + H₂O → C₆H₁₆OSi + OH*. In r²SCAN+rVV10 its products lie 1.06 eV above that top, which can matter more to its rate. The layer is crowded, in that its weakest molecule gains 0.5 eV less than a lone one in r²SCAN+rVV10. Any one molecule's loss can relieve that, so a fast loss may only thin the layer. ", "r²SCAN+rVV10": -0.37, "rev-vdW-DF2": -0.31, "optB88-vdW": -0.33, "HSE06-D3(BJ)": -0.27, "ωB97M-V": -0.25}, {"member": "amorphous SiO₂ with 4.1 OH per nm²", "note": "C₆H₁₅Si* + H₂O → C₆H₁₆OSi + H*. A stretch of its way has no located saddle, and a higher one may lie there.", "r²SCAN+rVV10": 0.9, "rev-vdW-DF2": 0.89, "optB88-vdW": 0.86, "HSE06-D3(BJ)": 1.04, "ωB97M-V": 0.95}, {"member": "bare Cu(111)", "note": "C₈H₂₀NSi* + H₂O → SiMe₂(nBu)(NMe₂) + OH*. Its cell is the wider one.", "r²SCAN+rVV10": 0.74, "rev-vdW-DF2": 0.83, "optB88-vdW": 0.79}, {"member": "bare Ru(0001)", "note": "C₈H₂₀NSi* + H₂O → SiMe₂(nBu)(NMe₂) + OH*. In r²SCAN+rVV10 its products lie 0.50 eV above that top, which can matter more to its rate. Its cell is the wider one. The layer is crowded, in that its weakest molecule gains 0.8 eV less than a lone one in r²SCAN+rVV10. Any one molecule's loss can relieve that, so a fast loss may only thin the layer.", "r²SCAN+rVV10": 0.49, "rev-vdW-DF2": 0.63, "optB88-vdW": 0.53}, {"member": "bare W(110)", "note": "C₈H₂₀NSi* + H₂O → SiMe₂(nBu)(NMe₂) + OH*. A stretch of its way has no located saddle, and a higher one may lie there. Its cell is the wider one. The layer is crowded, in that its weakest molecule gains 1.0 eV less than a lone one in r²SCAN+rVV10. Any one molecule's loss can relieve that, so a fast loss may only thin the layer. ", "rev-vdW-DF2": 0.6, "optB88-vdW": 0.57}]}, {"quantity": "the fastest reaction's barrier from the bound molecule, in eV", "methods_and_checks": ["Each member is the first loss from one small, full layer, of a molecule from its better-held half (or of the nearest pairs, for a disulfide). A molecule's going back as it came is left out of the losses by heat. Which sorts were searched depends on what lies near those molecules, such as a proton of the face's, so a difference between members may be their packings' doing. A lower path, or another reaction altogether, may exist. Plane-wave PAW DFT on slabs in the DFT code. Learned potentials proposed the structures, r²SCAN+rVV10 converged them, and any other method is a single point on those. Energies have no zero-point terms. The fastest of the searched reactions is taken for each member, by transition-state theory at 250 °C and 10 Pa, so its sort can change along the series. No rate can exceed the gas's collisions with a site. A star marks what is bound to the surface, and an amorphous face is one small patch, whose sites may not be typical. A product can fall back until its by-product leaves, or until a further step uses it up, which is assumed to take a second. An H atom that splits off an arriving molecule on a metal is assumed not to return. This method's transition states missed our check against measurements: r²SCAN+rVV10 put 18 of 19, mostly of small molecules on silicon and metals, lower against the gas than experiments do, and was off by 0.38 eV on average (76% of their mean size, or 3.7 decades in a rate at 250 °C), and rev-vdW-DF2 by 0.30 eV (59%). A second check judged r²SCAN+rVV10's mean errors by pass marks that we fixed beforehand. Its measurements are mostly of small molecules, and its desorptions mostly of weakly bound ones, near 200 K. The 55 free-energy barriers to desorption from metals were 22% off, mostly too high, which passes, but is no better than guessing one value for all (rev-vdW-DF2 was 30% off, mostly too low, and misses). Without Au and Ag r²SCAN+rVV10's error is 32%, which would miss. The 31 on bare oxides and graphite were 18% off, which passes (rev-vdW-DF2 was 29% off, and misses). The 20 prefactors of desorption were 1.5 decades off, mostly too high, which only just passes, but is no better than guessing one value for all. The 16 free-energy barriers to a first reaction on metals were 26% off, mostly too low, which misses (rev-vdW-DF2 was 26% off, mostly too low, and misses). The 14 free-energy barriers to a layer's decomposition on metals were 51% off, mostly too high, which misses, and is no better than guessing one value for all (rev-vdW-DF2 was 50% off, and misses). The worst was four times too high, in a perfect layer that left its fragments no free site, and 3 more layers gave no value. The 10 chances that a precursor reacts at a collision were 4.2 decades off, too high in 8, which misses, and is no better than guessing one value for all (rev-vdW-DF2 was 4.0 decades off, too high in 8, and misses). About half of those references are our estimates from the dose that saturates a face, whereas the calculation is for its best site. The 12 chances that H₂ or CH₄ reacts at a collision with a metal were 1.6 decades off, too high in 12, which passes (rev-vdW-DF2 was 1.0 decades off, too high in 10, and passes). The 43 full layers' densities were 27% off, which misses. On metals the outcome was right for 42 of 43 molecules that react on heating, and 18 of 27 that leave whole, which misses. Another 5 of its slowest cases hadn't ended. No rate was checked for a precursor of Mo, Ru or Hf, on a native oxide, or for any precursor on a layer. These are calculated steps on ideal slabs, and no forecast of whether or where a film grows, even where the methods agree. A rule that we built on such steps called 22 of 50 published cases of selective deposition rightly (44%), where always saying “no selectivity” gets 25."], "members": [{"member": "amorphous HfO₂ with 6.7 OH per nm²", "note": "C₆H₁₅OSi* + H₂O → C₆H₁₆OSi + OH*. In r²SCAN+rVV10 its products lie 1.06 eV above that top, which can matter more to its rate. The layer is crowded, in that its weakest molecule gains 0.5 eV less than a lone one in r²SCAN+rVV10. Any one molecule's loss can relieve that, so a fast loss may only thin the layer. ", "r²SCAN+rVV10": 0.72, "rev-vdW-DF2": 0.6, "optB88-vdW": 0.65, "HSE06-D3(BJ)": 0.62, "ωB97M-V": 0.8}, {"member": "amorphous SiO₂ with 4.1 OH per nm²", "note": "C₆H₁₅Si* + H₂O → C₆H₁₆OSi + H*. A stretch of its way has no located saddle, and a higher one may lie there.", "r²SCAN+rVV10": 1.45, "rev-vdW-DF2": 1.32, "optB88-vdW": 1.35, "HSE06-D3(BJ)": 1.45, "ωB97M-V": 1.43}, {"member": "bare Cu(111)", "note": "C₈H₂₀NSi* + H₂O → SiMe₂(nBu)(NMe₂) + OH*. Its cell is the wider one.", "r²SCAN+rVV10": 1.18, "rev-vdW-DF2": 1.2, "optB88-vdW": 1.21}, {"member": "bare Ru(0001)", "note": "C₈H₂₀NSi* + H₂O → SiMe₂(nBu)(NMe₂) + OH*. In r²SCAN+rVV10 its products lie 0.50 eV above that top, which can matter more to its rate. Its cell is the wider one. The layer is crowded, in that its weakest molecule gains 0.8 eV less than a lone one in r²SCAN+rVV10. Any one molecule's loss can relieve that, so a fast loss may only thin the layer.", "r²SCAN+rVV10": 0.92, "rev-vdW-DF2": 0.9, "optB88-vdW": 0.85}, {"member": "bare W(110)", "note": "C₈H₂₀NSi* + H₂O → SiMe₂(nBu)(NMe₂) + OH*. A stretch of its way has no located saddle, and a higher one may lie there. Its cell is the wider one. The layer is crowded, in that its weakest molecule gains 1.0 eV less than a lone one in r²SCAN+rVV10. Any one molecule's loss can relieve that, so a fast loss may only thin the layer. ", "optB88-vdW": 0.78}]}, {"quantity": "the fastest reaction's effective free-energy barrier G at 250 °C and 10 Pa, in eV, such that its rate for a site is (kT/h) exp(−G/kT)", "methods_and_checks": ["Each member is the first loss from one small, full layer, of a molecule from its better-held half (or of the nearest pairs, for a disulfide). A molecule's going back as it came is left out of the losses by heat. Which sorts were searched depends on what lies near those molecules, such as a proton of the face's, so a difference between members may be their packings' doing. A lower path, or another reaction altogether, may exist. Plane-wave PAW DFT on slabs in the DFT code. Learned potentials proposed the structures, r²SCAN+rVV10 converged them, and any other method is a single point on those. Energies have no zero-point terms. The fastest of the searched reactions is taken for each member, by transition-state theory at 250 °C and 10 Pa, so its sort can change along the series. No rate can exceed the gas's collisions with a site. A star marks what is bound to the surface, and an amorphous face is one small patch, whose sites may not be typical. A product can fall back until its by-product leaves, or until a further step uses it up, which is assumed to take a second. An H atom that splits off an arriving molecule on a metal is assumed not to return. This method's transition states missed our check against measurements: r²SCAN+rVV10 put 18 of 19, mostly of small molecules on silicon and metals, lower against the gas than experiments do, and was off by 0.38 eV on average (76% of their mean size, or 3.7 decades in a rate at 250 °C), and rev-vdW-DF2 by 0.30 eV (59%). A second check judged r²SCAN+rVV10's mean errors by pass marks that we fixed beforehand. Its measurements are mostly of small molecules, and its desorptions mostly of weakly bound ones, near 200 K. The 55 free-energy barriers to desorption from metals were 22% off, mostly too high, which passes, but is no better than guessing one value for all (rev-vdW-DF2 was 30% off, mostly too low, and misses). Without Au and Ag r²SCAN+rVV10's error is 32%, which would miss. The 31 on bare oxides and graphite were 18% off, which passes (rev-vdW-DF2 was 29% off, and misses). The 20 prefactors of desorption were 1.5 decades off, mostly too high, which only just passes, but is no better than guessing one value for all. The 16 free-energy barriers to a first reaction on metals were 26% off, mostly too low, which misses (rev-vdW-DF2 was 26% off, mostly too low, and misses). The 14 free-energy barriers to a layer's decomposition on metals were 51% off, mostly too high, which misses, and is no better than guessing one value for all (rev-vdW-DF2 was 50% off, and misses). The worst was four times too high, in a perfect layer that left its fragments no free site, and 3 more layers gave no value. The 10 chances that a precursor reacts at a collision were 4.2 decades off, too high in 8, which misses, and is no better than guessing one value for all (rev-vdW-DF2 was 4.0 decades off, too high in 8, and misses). About half of those references are our estimates from the dose that saturates a face, whereas the calculation is for its best site. The 12 chances that H₂ or CH₄ reacts at a collision with a metal were 1.6 decades off, too high in 12, which passes (rev-vdW-DF2 was 1.0 decades off, too high in 10, and passes). The 43 full layers' densities were 27% off, which misses. On metals the outcome was right for 42 of 43 molecules that react on heating, and 18 of 27 that leave whole, which misses. Another 5 of its slowest cases hadn't ended. No rate was checked for a precursor of Mo, Ru or Hf, on a native oxide, or for any precursor on a layer. These are calculated steps on ideal slabs, and no forecast of whether or where a film grows, even where the methods agree. A rule that we built on such steps called 22 of 50 published cases of selective deposition rightly (44%), where always saying “no selectivity” gets 25."], "members": [{"member": "amorphous HfO₂ with 6.7 OH per nm²", "note": "C₆H₁₅OSi* + H₂O → C₆H₁₆OSi + OH*. In r²SCAN+rVV10 its products lie 1.06 eV above that top, which can matter more to its rate. In r²SCAN+rVV10 that rate is 10^1.6 s⁻¹. The layer is crowded, in that its weakest molecule gains 0.5 eV less than a lone one in r²SCAN+rVV10. Any one molecule's loss can relieve that, so a fast loss may only thin the layer. ", "r²SCAN+rVV10": 1.19, "rev-vdW-DF2": 1.06, "optB88-vdW": 1.37, "HSE06-D3(BJ)": 1.36, "ωB97M-V": 1.37}, {"member": "amorphous SiO₂ with 4.1 OH per nm²", "note": "C₆H₁₅Si* + H₂O → C₆H₁₆OSi + H*. A stretch of its way has no located saddle, and a higher one may lie there. In r²SCAN+rVV10 that rate is 10^-9.4 s⁻¹.", "r²SCAN+rVV10": 2.33, "rev-vdW-DF2": 2.31, "optB88-vdW": 2.29, "HSE06-D3(BJ)": 2.47, "ωB97M-V": 2.38}, {"member": "bare Cu(111)", "note": "C₈H₂₀NSi* + H₂O → SiMe₂(nBu)(NMe₂) + OH*. In r²SCAN+rVV10 that rate is 10^-5.6 s⁻¹. Its cell is the wider one.", "r²SCAN+rVV10": 1.94, "rev-vdW-DF2": 2.03, "optB88-vdW": 1.99}, {"member": "bare Ru(0001)", "note": "C₈H₂₀NSi* + H₂O → SiMe₂(nBu)(NMe₂) + OH*. In r²SCAN+rVV10 its products lie 0.50 eV above that top, which can matter more to its rate. In r²SCAN+rVV10 that rate is 10^-2.7 s⁻¹. Its cell is the wider one. The layer is crowded, in that its weakest molecule gains 0.8 eV less than a lone one in r²SCAN+rVV10. Any one molecule's loss can relieve that, so a fast loss may only thin the layer.", "r²SCAN+rVV10": 1.63, "rev-vdW-DF2": 1.77, "optB88-vdW": 1.67}, {"member": "bare W(110)", "note": "C₈H₂₀NSi* + H₂O → SiMe₂(nBu)(NMe₂) + OH*. A stretch of its way has no located saddle, and a higher one may lie there. In r²SCAN+rVV10 that rate is 10^-3.1 s⁻¹. Its cell is the wider one. The layer is crowded, in that its weakest molecule gains 1.0 eV less than a lone one in r²SCAN+rVV10. Any one molecule's loss can relieve that, so a fast loss may only thin the layer. ", "rev-vdW-DF2": 1.79, "optB88-vdW": 1.77}]}]}